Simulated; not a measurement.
{"formula": "Rb2HfH6", "space_group": "Ama2", "property": "spin–orbit splittings at the band edges", "method": {"name": "r²SCAN with spin–orbit coupling", "program": "dft", "known_error": "In our tests on 11 semiconductors with no atom heavier than tellurium, r²SCAN's split-off energies were typically 5% under the measured ones (in Carrier and Wei, arXiv:cond-mat/0403409), while its gaps are usually too narrow, and its spin splittings have had only one test against measurement (Sakano et al., arXiv:1205.3005)."}, "notes": ["The bands, and so the gap, were made self-consistent with spin–orbit coupling, with no atom moved.", "Coordinates of k are in the reciprocal axes of the conventional cell.", "The remaining notes are on the crystal's structure and ground state.", "The gap in r²SCAN is typically 20 to 30% too narrow, by our tests."], "values": {"r²SCAN_gap_without_the_coupling_eV": 3.41, "r²SCAN_gap_with_the_coupling_eV": 3.39, "valence_top_at": "zone-boundary point k = (0, 1, 0)", "conduction_bottom_at": "near k = (0.02, 1, 0)", "valence_spin_splitting_meV": 0, "valence_spin_splitting_coefficient_α_eV_Å": "under 0.05", "conduction_spin_splitting_meV": 8, "conduction_spin_splitting_coefficient_α_eV_Å": 0.2}, "structure": {"cell": {"a": 6.415, "b": 11.886, "c": 6.711}, "sites": [["Rb", "8c", 0.0021, 0.1631, 0], ["Hf", "4b", 0.25, 0.4631, 0.0313], ["H", "4a", 0, 0, 0.3247], ["H", "4b", 0.25, 0.3242, 0.1751], ["H", "4b", 0.25, 0.3375, 0.8416], ["H", "4b", 0.25, 0.4881, 0.3175], ["H", "8c", 0.0512, 0.0895, 0.5896]], "relaxed_in": "r²SCAN", "starting_structure": "a guess, made by putting other elements into another crystal's structure, and relaxing or resizing it with learned potentials"}, "ground_state": {"method": "r²SCAN", "program": "dft", "energy_above_hull_meV_per_atom": 0, "magnetic_order": "none"}, "notes_on_the_results": {"notes": ["Without the coupling, neither edge is a threefold level that lies clear of the other bands, so no split-off energy is given.", "Spins at the valence edge: the band's two branches lie within 1 meV of each other. Near the zone-boundary point k = (0, 1, 0) they have no splitting that is linear in k, or one with a coefficient under 0.05 eV Å. The fit gives about 0.014, which is too small to be resolved here.", "Spins at the conduction edge: the band's two branches lie 8.0 meV apart. The edge lies 0.020 Å⁻¹ from the zone-boundary point k = (0, 1, 0), where time reversal makes them meet, and 2.0 meV lower than the band there. Near that point they part by 2αk, with a linear coefficient α of 0.20 eV Å along [1 0 0], 0.08 along [0 1 0], and next to nothing at right angles to both. The spins mix Rashba's pattern with Dresselhaus's. Their component along any one axis makes up at most 86% of their squared length, with each direction of k weighted by its splitting squared. Rashba's pattern makes up 85% of the spins' squared length, with the same weights.", "The remaining notes are on the crystal's structure and ground state.", "The crystal's relaxation began in space group Cc with 18 atoms in the primitive cell, and ended within 0.03 Å of the higher symmetry of space group Ama2."]}, "run_times": {"this_property": ["r²SCAN+SOC single point with band energies (18 atoms, 32 k-points, with a search for the band edges over many further k-points): 54 s on 16 vCPUs (Intel Xeon)."]}}